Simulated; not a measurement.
{"pair": "Li–Sr", "atomic_numbers": [3, 38], "series": ["Short-range repulsion between Li and another atom", "Short-range repulsion between Sr and another atom"], "about": "The energy of two neutral atoms as they're pushed together, over that of the separate atoms in the same method. It sets how an ion scatters and slows in plasma etching, sputtering and implantation. Each value is that of the lowest electronic state found with the nuclei at rest. A real collision can be too fast to stay in that state, and can eject electrons, and in a solid the neighbours change the last few eV.", "method": "All-electron calculations in PySCF, spin-unrestricted, with scalar relativity (spin-free X2C), Gaussian nuclei, density fitting and no spin–orbit coupling. The basis is Dyall's uncontracted all-electron triple-zeta one, to which we added even-tempered diffuse functions, and d and f functions in its gaps. It has no counterpoise correction. Of the functionals, r²SCAN is the main one, and only ωB97M-V has a term for dispersion.", "search": "At each distance r²SCAN searched the spins and the numbers of filled σ, π, δ and φ orbitals, in the like double-zeta basis, with real orbitals and the symmetry C2v. It moved one electron at a time, tried the neighbouring distances' configurations and orbitals, and tried opposite spins on the two atoms. The other methods ranked up to twelve of its configurations within 2 eV of its lowest, in that basis. Its own lowest few and each of theirs were then run in the triple-zeta basis, where each method gives its lowest. They all start from r²SCAN's orbitals, so they can miss a state that it puts higher or lacks, as where Hartree–Fock would part the two spins further, or slide into another of the same symmetry. No solution's stability was tested, so one may be a saddle point, and too high. For each free atom, up to eight within 2 eV were run in every method. A d-block atom was also run from every high-spin filling of its s and d orbitals, and of their hybrids. Under about 100 eV, Hartree–Fock then made a like search of its own for the pair, and gives the lower of its two results. MP2 and CCSD(T) weren't run on that search's states.", "correlated_methods": "CCSD(T) is unrestricted MP2 in the triple-zeta basis, plus the difference between CCSD(T) and MP2 in the double-zeta one, without its highest empty orbitals. For the pair it's the lowest over the configurations that are lowest in r²SCAN, ωB97M-V or MP2. A run with an amplitude over 0.6 has broken down, and isn't counted, for the pair or for an atom. CCSD(T) also needs the same Hartree–Fock determinant in both bases. So under 100 eV it isn't given where a jump in the difference between their MP2 correlation energies suggests otherwise, as at about 0.2% of points. MP2 and CCSD(T) correlate the outer 31 of the 41 electrons, and are given only at distances where a gap still lies between those and the rest. In MP2 tests of four heavy pairs that freeze shallow shells, that raised the repulsion by up to 4% at 20 to 110 eV, and by up to 16% at a few eV.", "formulas": "ZBL, Kr–C and Molière aren't calculations of this pair. They're the general screened Coulomb formulas that simulators of sputtering and implantation use, with the last two on Firsov's screening length, as in SDTrimSP's manual (Mutzke et al., report IPP 2019-02).", "numerical_checks": "A sample of 89 pairs was searched again, about twice as widely. Atoms with open d shells are the hardest to search, and there is one such atom in 39 of those pairs, and two in 14. Of the sample's 1845 distances, the second search was over 0.05 eV lower at 5 (at worst by 0.08 eV, for Mg–La at 2.2 Å, or 4% of its energy of 2.11 eV), and the first at 4 (at worst by 0.12 eV, for Br–Zr at 2 Å, or 7.1% of its energy of -1.67 eV). At 24 test geometries of 12 pairs, a much finer grid, exact integrals on the same density, and dropping fewer nearly dependent functions each moved r²SCAN's repulsion by at most 0.004 eV, and at most 0.7%.", "lab_check": "This sort of pair hasn't been checked against measurements, which we have only for pairs of noble gases. Pairs of noble gases missed our check against 26 curves of 14 pairs, which were fitted to the scattering of fast beams between 1954 and 1974, and mostly come from one review (Leonas, Sov. Phys. Usp. 15, 266 (1973)). At the middles of those curves, from 0.4 to 78 eV, r²SCAN's closest approach is off by a mean 5.4% (the mark was 5%, the signed mean is +3.7% and the worst 13%), CCSD(T)'s by 5.4% and the ZBL formula's by 9.7%. In its changes between pairs, of a mean 0.61 Å, r²SCAN is off by 21% (the mark was a third), with the right sign in 219 of the 222 over 0.1 Å.", "doubts": ["Some of these results are doubtful; see the notes after them."], "free_atoms_in_r²SCAN": {"Li": {"spin": 1, "highest_filled_level_eV": -3.26}, "Sr": {"spin": 0, "highest_filled_level_eV": -3.58}}, "energies_eV": [{"distance_Å": 0.1, "r²SCAN": 7940.0, "LDA": 7936.5, "PBE0": 7939.2, "ωB97M-V": 7940.7, "Hartree–Fock": 7943.7, "MP2": 7940.9, "CCSD(T)": 7940.8, "ZBL": 8089.0, "Kr–C": 8099.9, "Molière": 7737.0}, {"distance_Å": 0.125, "r²SCAN": 5503.9, "LDA": 5500.5, "PBE0": 5503.2, "ωB97M-V": 5504.6, "Hartree–Fock": 5507.3, "MP2": 5504.6, "CCSD(T)": 5504.5, "ZBL": 5627.0, "Kr–C": 5619.5, "Molière": 5377.8}, {"distance_Å": 0.15, "r²SCAN": 3984.7, "LDA": 3981.9, "PBE0": 3984.2, "ωB97M-V": 3985.4, "Hartree–Fock": 3987.8, "MP2": 3985.2, "CCSD(T)": 3985.0, "ZBL": 4108.4, "Kr–C": 4099.9, "Molière": 3929.4}, {"distance_Å": 0.2, "r²SCAN": 2298.7, "LDA": 2296.3, "PBE0": 2298.4, "ωB97M-V": 2299.4, "Hartree–Fock": 2301.7, "MP2": 2299.0, "CCSD(T)": 2298.9, "ZBL": 2404.8, "Kr–C": 2409.4, "Molière": 2320.9}, {"distance_Å": 0.25, "r²SCAN": 1471.1, "LDA": 1468.3, "PBE0": 1470.9, "ωB97M-V": 1471.9, "Hartree–Fock": 1474.6, "MP2": 1471.6, "CCSD(T)": 1471.6, "ZBL": 1526.4, "Kr–C": 1542.9, "Molière": 1503.2}, {"distance_Å": 0.3, "r²SCAN": 1016.5, "LDA": 1013.3, "PBE0": 1016.5, "ωB97M-V": 1017.5, "Hartree–Fock": 1021.1, "MP2": 1017.5, "CCSD(T)": 1017.6, "ZBL": 1022.5, "Kr–C": 1044.6, "Molière": 1037.0}, {"distance_Å": 0.35, "r²SCAN": 733.1, "LDA": 730.0, "PBE0": 733.4, "ωB97M-V": 734.4, "Hartree–Fock": 738.4, "MP2": 734.7, "CCSD(T)": 734.9, "ZBL": 712.5, "Kr–C": 735.3, "Molière": 748.7}, {"distance_Å": 0.4, "r²SCAN": 537.1, "LDA": 534.5, "PBE0": 537.4, "ωB97M-V": 538.2, "Hartree–Fock": 541.9, "MP2": 538.6, "CCSD(T)": 538.8, "ZBL": 512.0, "Kr–C": 533.0, "Molière": 559.0}, {"distance_Å": 0.45, "r²SCAN": 397.3, "LDA": 395.3, "PBE0": 397.7, "ωB97M-V": 398.4, "Hartree–Fock": 401.4, "MP2": 398.7, "CCSD(T)": 398.7, "ZBL": 377.2, "Kr–C": 395.3, "Molière": 428.0}, {"distance_Å": 0.5, "r²SCAN": 298.0, "LDA": 296.3, "PBE0": 298.4, "ωB97M-V": 299.0, "Hartree–Fock": 301.5, "MP2": 299.2, "CCSD(T)": 299.2, "ZBL": 283.7, "Kr–C": 298.7, "Molière": 334.1}, {"distance_Å": 0.6, "r²SCAN": 176.6, "LDA": 175.3, "PBE0": 176.9, "ωB97M-V": 177.5, "Hartree–Fock": 179.5, "MP2": 177.8, "CCSD(T)": 177.7, "ZBL": 168.5, "Kr–C": 178.5, "Molière": 212.1}, {"distance_Å": 0.7, "r²SCAN": 112.3, "LDA": 111.2, "PBE0": 112.6, "ωB97M-V": 113.2, "Hartree–Fock": 114.9, "MP2": 113.5, "CCSD(T)": 113.3, "ZBL": 105.3, "Kr–C": 111.8, "Molière": 139.8}, {"distance_Å": 0.8, "r²SCAN": 75.36, "LDA": 74.14, "PBE0": 75.68, "ωB97M-V": 75.9, "Hartree–Fock": 77.87, "MP2": 76.39, "CCSD(T)": 76.12, "ZBL": 68.41, "Kr–C": 72.69, "Molière": 94.53}, {"distance_Å": 0.9, "r²SCAN": 51.99, "LDA": 50.73, "PBE0": 52.15, "ωB97M-V": 52.37, "Hartree–Fock": 54.4, "MP2": 52.88, "CCSD(T)": 52.67, "ZBL": 45.75, "Kr–C": 48.66, "Molière": 65.06}, {"distance_Å": 1.0, "r²SCAN": 36.17, "LDA": 35.03, "PBE0": 36.3, "ωB97M-V": 36.52, "Hartree–Fock": 38.39, "MP2": 37.05, "CCSD(T)": 36.83, "ZBL": 31.32, "Kr–C": 33.36, "Molière": 45.38}, {"distance_Å": 1.1, "r²SCAN": 25.23, "LDA": 24.28, "PBE0": 25.38, "ωB97M-V": 25.6, "Hartree–Fock": 27.21, "MP2": 26.14, "CCSD(T)": 25.89, "ZBL": 21.86, "Kr–C": 23.3, "Molière": 31.99}, {"distance_Å": 1.2, "r²SCAN": 17.68, "LDA": 16.93, "PBE0": 17.88, "ωB97M-V": 18.1, "Hartree–Fock": 19.42, "MP2": 18.65, "CCSD(T)": 18.35, "ZBL": 15.51, "Kr–C": 16.52, "Molière": 22.75}, {"distance_Å": 1.3, "r²SCAN": 12.51, "LDA": 11.95, "PBE0": 12.77, "ωB97M-V": 12.99, "Hartree–Fock": 14.06, "MP2": 13.52, "CCSD(T)": 13.2, "ZBL": 11.16, "Kr–C": 11.86, "Molière": 16.29}, {"distance_Å": 1.4, "r²SCAN": 9.014, "LDA": 8.606, "PBE0": 9.312, "ωB97M-V": 9.527, "Hartree–Fock": 10.4, "MP2": 10.04, "CCSD(T)": 9.699, "ZBL": 8.137, "Kr–C": 8.601, "Molière": 11.73}, {"distance_Å": 1.5, "r²SCAN": 6.652, "LDA": 6.351, "PBE0": 6.963, "ωB97M-V": 7.184, "Hartree–Fock": 7.895, "MP2": 7.662, "CCSD(T)": 7.317, "ZBL": 6.002, "Kr–C": 6.288, "Molière": 8.494}, {"distance_Å": 1.6, "r²SCAN": 5.051, "LDA": 4.819, "PBE0": 5.35, "ωB97M-V": 5.579, "Hartree–Fock": 6.149, "MP2": 6.02, "CCSD(T)": 5.675, "ZBL": 4.475, "Kr–C": 4.628, "Molière": 6.177}, {"distance_Å": 1.8, "r²SCAN": 3.176, "LDA": 2.978, "PBE0": 3.383, "ωB97M-V": 3.643, "Hartree–Fock": 3.982, "MP2": 4.006, "CCSD(T)": 3.672, "ZBL": 2.563, "Kr–C": 2.548, "Molière": 3.304}, {"distance_Å": 2.0, "r²SCAN": 2.035, "LDA": 1.915, "PBE0": 2.235, "ωB97M-V": 2.535, "Hartree–Fock": 2.725, "MP2": 2.831, "CCSD(T)": 2.509, "ZBL": 1.521, "Kr–C": 1.425, "Molière": 1.79}, {"distance_Å": 2.2, "r²SCAN": 1.281, "LDA": 1.201, "PBE0": 1.462, "ωB97M-V": 1.792, "Hartree–Fock": 1.884, "MP2": 2.043, "CCSD(T)": 1.728, "ZBL": 0.93, "Kr–C": 0.807, "Molière": 0.979}, {"distance_Å": 2.4, "r²SCAN": 0.766, "LDA": 0.719, "PBE0": 0.931, "ωB97M-V": 1.205, "Hartree–Fock": 1.287, "MP2": 1.428, "CCSD(T)": 1.151, "ZBL": 0.584, "Kr–C": 0.462, "Molière": 0.54}, {"distance_Å": 2.6, "r²SCAN": 0.435, "LDA": 0.365, "PBE0": 0.551, "ωB97M-V": 0.601, "Hartree–Fock": 0.877, "MP2": 0.843, "CCSD(T)": 0.58, "ZBL": 0.375, "Kr–C": 0.266, "Molière": 0.3}, {"distance_Å": 2.8, "r²SCAN": 0.089, "LDA": -0.012, "PBE0": 0.138, "ωB97M-V": 0.212, "Hartree–Fock": 0.57, "MP2": 0.45, "CCSD(T)": 0.197, "ZBL": 0.245, "Kr–C": 0.154, "Molière": 0.168}, {"distance_Å": 3.0, "r²SCAN": -0.179, "LDA": -0.24, "PBE0": -0.119, "ωB97M-V": -0.018, "Hartree–Fock": 0.261, "MP2": 0.205, "CCSD(T)": -0.04, "ZBL": 0.163, "Kr–C": 0.09, "Molière": 0.094}], "closest_approach": {"about": "The turning point of a head-on collision with that energy in the centre-of-mass frame, by interpolating each method's energies.", "values": [{"energy_eV": 1, "distance_Å": {"r²SCAN": 2.299, "LDA": 2.275, "PBE0": 2.37, "ωB97M-V": 2.464, "Hartree–Fock": 2.533, "MP2": 2.54, "CCSD(T)": 2.45, "ZBL": 2.17, "Kr–C": 2.124, "Molière": 2.193}, "formulas'_errors_in_%_of_r²SCAN's_distance": {"ZBL": -5.6, "Kr–C": -7.6, "Molière": -4.6}, "of_the_methods_but_Hartree–Fock": {"spread_in_%_of_r²SCAN's_distance": 11.5, "against_ZBL": "all stop the atoms farther apart"}}, {"energy_eV": 3, "distance_Å": {"r²SCAN": 1.825, "LDA": 1.797, "PBE0": 1.857, "ωB97M-V": 1.905, "Hartree–Fock": 1.948, "MP2": 1.966, "CCSD(T)": 1.904, "ZBL": 1.742, "Kr–C": 1.745, "Molière": 1.831}, "formulas'_errors_in_%_of_r²SCAN's_distance": {"ZBL": -4.6, "Kr–C": -4.4, "Molière": 0.3}, "of_the_methods_but_Hartree–Fock": {"spread_in_%_of_r²SCAN's_distance": 9.2, "against_ZBL": "all stop the atoms farther apart"}}, {"energy_eV": 10, "distance_Å": {"r²SCAN": 1.368, "LDA": 1.353, "PBE0": 1.377, "ωB97M-V": 1.384, "Hartree–Fock": 1.414, "MP2": 1.401, "CCSD(T)": 1.39, "ZBL": 1.334, "Kr–C": 1.353, "Molière": 1.449}, "formulas'_errors_in_%_of_r²SCAN's_distance": {"ZBL": -2.4, "Kr–C": -1.1, "Molière": 6.0}, "of_the_methods_but_Hartree–Fock": {"spread_in_%_of_r²SCAN's_distance": 3.5, "against_ZBL": "all stop the atoms farther apart"}}, {"energy_eV": 30, "distance_Å": {"r²SCAN": 1.052, "LDA": 1.042, "PBE0": 1.053, "ωB97M-V": 1.055, "Hartree–Fock": 1.071, "MP2": 1.06, "CCSD(T)": 1.058, "ZBL": 1.012, "Kr–C": 1.029, "Molière": 1.119}, "formulas'_errors_in_%_of_r²SCAN's_distance": {"ZBL": -3.8, "Kr–C": -2.2, "Molière": 6.4}, "of_the_methods_but_Hartree–Fock": {"spread_in_%_of_r²SCAN's_distance": 1.7, "against_ZBL": "all stop the atoms farther apart"}}, {"energy_eV": 100, "distance_Å": {"r²SCAN": 0.728, "LDA": 0.725, "PBE0": 0.729, "ωB97M-V": 0.73, "Hartree–Fock": 0.734, "MP2": 0.731, "CCSD(T)": 0.73, "ZBL": 0.712, "Kr–C": 0.725, "Molière": 0.785}, "formulas'_errors_in_%_of_r²SCAN's_distance": {"ZBL": -2.2, "Kr–C": -0.4, "Molière": 7.9}, "of_the_methods_but_Hartree–Fock": {"spread_in_%_of_r²SCAN's_distance": 0.8, "against_ZBL": "all stop the atoms farther apart"}}, {"energy_eV": 300, "distance_Å": {"r²SCAN": 0.4988, "LDA": 0.4978, "PBE0": 0.499, "ωB97M-V": 0.4994, "Hartree–Fock": 0.501, "MP2": 0.4995, "CCSD(T)": 0.4995, "ZBL": 0.4899, "Kr–C": 0.4992, "Molière": 0.523}, "formulas'_errors_in_%_of_r²SCAN's_distance": {"ZBL": -1.8, "Kr–C": 0.1, "Molière": 4.8}, "of_the_methods_but_Hartree–Fock": {"spread_in_%_of_r²SCAN's_distance": 0.3, "against_ZBL": "all stop the atoms farther apart"}}, {"energy_eV": 1000, "distance_Å": {"r²SCAN": 0.3024, "LDA": 0.3019, "PBE0": 0.3024, "ωB97M-V": 0.3025, "Hartree–Fock": 0.3031, "MP2": 0.3025, "CCSD(T)": 0.3025, "ZBL": 0.3029, "Kr–C": 0.306, "Molière": 0.3053}, "formulas'_errors_in_%_of_r²SCAN's_distance": {"ZBL": 0.2, "Kr–C": 1.2, "Molière": 1.0}, "of_the_methods_but_Hartree–Fock": {"spread_in_%_of_r²SCAN's_distance": 0.2, "against_ZBL": "all stop the atoms closer together"}}, {"energy_eV": 3000, "distance_Å": {"r²SCAN": 0.1744, "LDA": 0.1743, "PBE0": 0.1744, "ωB97M-V": 0.1744, "Hartree–Fock": 0.1745, "MP2": 0.1744, "CCSD(T)": 0.1744, "ZBL": 0.1782, "Kr–C": 0.1781, "Molière": 0.1743}, "formulas'_errors_in_%_of_r²SCAN's_distance": {"ZBL": 2.2, "Kr–C": 2.1, "Molière": -0.1}, "of_the_methods_but_Hartree–Fock": {"spread_in_%_of_r²SCAN's_distance": 0.1, "against_ZBL": "all stop the atoms closer together"}}]}, "momentum_transfer_cross_section": {"about": "The classical scattering integral of 1 − cos θ over the impact area, at that energy in the centre-of-mass frame, by our own quadrature. A calculated curve counts only where it's positive, so the pair's attraction is left out. The nuclear stopping is the energy that the moving atom loses to one at rest, integrated over the impact area, and so is that area times half its loss in a head-on collision. It's for the elements' mean masses, and leaves out electronic stopping.", "values": [{"energy_eV": 100, "area_Å²": {"r²SCAN": 2.15, "LDA": 2.12, "PBE0": 2.15, "ωB97M-V": 2.15, "Hartree–Fock": 2.2, "MP2": 2.16, "CCSD(T)": 2.16, "ZBL": 2.01, "Kr–C": 2.09, "Molière": 2.47}, "formulas'_errors_in_%_of_r²SCAN's_area": {"ZBL": -6.4, "Kr–C": -2.8, "Molière": 15.2}, "nuclear_stopping": {"Li on Sr": {"energy_in_the_laboratory_eV": 108, "eV_Å²": {"r²SCAN": 31.5, "ZBL": 29.5}}, "Sr on Li": {"energy_in_the_laboratory_eV": 1363, "eV_Å²": {"r²SCAN": 398.0, "ZBL": 372.0}}}}, {"energy_eV": 300, "area_Å²": {"r²SCAN": 1.03, "LDA": 1.03, "PBE0": 1.04, "ωB97M-V": 1.04, "Hartree–Fock": 1.05, "MP2": 1.04, "CCSD(T)": 1.04, "ZBL": 0.998, "Kr–C": 1.04, "Molière": 1.18}, "formulas'_errors_in_%_of_r²SCAN's_area": {"ZBL": -3.6, "Kr–C": 0.2, "Molière": 14.3}, "nuclear_stopping": {"Li on Sr": {"energy_in_the_laboratory_eV": 324, "eV_Å²": {"r²SCAN": 45.6, "ZBL": 43.9}}, "Sr on Li": {"energy_in_the_laboratory_eV": 4088, "eV_Å²": {"r²SCAN": 575.0, "ZBL": 555.0}}}}, {"energy_eV": 1000, "area_Å²": {"r²SCAN": 0.42, "LDA": 0.419, "PBE0": 0.42, "ωB97M-V": 0.421, "Hartree–Fock": 0.423, "MP2": 0.421, "CCSD(T)": 0.421, "ZBL": 0.409, "Kr–C": 0.421, "Molière": 0.439}, "formulas'_errors_in_%_of_r²SCAN's_area": {"ZBL": -2.7, "Kr–C": 0.3, "Molière": 4.6}, "nuclear_stopping": {"Li on Sr": {"energy_in_the_laboratory_eV": 1079, "eV_Å²": {"r²SCAN": 61.7, "ZBL": 60.0}}, "Sr on Li": {"energy_in_the_laboratory_eV": 13625, "eV_Å²": {"r²SCAN": 779.0, "ZBL": 758.0}}}}, {"energy_eV": 3000, "area_Å²": {"r²SCAN": 0.152, "LDA": 0.152, "PBE0": 0.152, "ωB97M-V": 0.152, "Hartree–Fock": 0.152, "MP2": 0.152, "CCSD(T)": 0.152, "ZBL": 0.156, "Kr–C": 0.158, "Molière": 0.154}, "formulas'_errors_in_%_of_r²SCAN's_area": {"ZBL": 2.8, "Kr–C": 3.9, "Molière": 1.7}, "nuclear_stopping": {"Li on Sr": {"energy_in_the_laboratory_eV": 3238, "eV_Å²": {"r²SCAN": 66.8, "ZBL": 68.7}}, "Sr on Li": {"energy_in_the_laboratory_eV": 40876, "eV_Å²": {"r²SCAN": 844.0, "ZBL": 868.0}}}}]}, "electronic_states": {"about": "In r²SCAN. The screening is the energy as a share of the bare nuclei's repulsion. The spin is the excess of electrons with one spin over those with the other, or 2S. Where S² is well over S(S + 1), the determinant mixes several spin states, and its spin needn't be the true ground state's. Other methods' spins are given where their lowest configuration's differs. A dipole is positive if the second atom's end is. The next configuration's energy is over the lowest's, and is given only where one that was run lies within 1 eV. It has to differ in its numbers of σ, π, δ or φ electrons, or of doubly filled orbitals.", "values": [{"distance_Å": 0.1, "screening": 0.484, "electrons": "19 σ, 18 π, 4 δ", "spin": 3, "S²": 3.76, "highest_filled_level_eV": -3.85, "dipole_D": 0.17, "next_configuration_eV": 0.35, "starts_tried": 21}, {"distance_Å": 0.125, "screening": 0.419, "electrons": "19 σ, 18 π, 4 δ", "spin": 3, "S²": 3.76, "highest_filled_level_eV": -3.75, "dipole_D": 0.01, "next_configuration_eV": 0.57, "starts_tried": 17}, {"distance_Å": 0.15, "screening": 0.364, "electrons": "19 σ, 18 π, 4 δ", "spin": 3, "S²": 3.76, "highest_filled_level_eV": -3.71, "dipole_D": -0.07, "next_configuration_eV": 0.68, "starts_tried": 17}, {"distance_Å": 0.2, "screening": 0.28, "electrons": "19 σ, 18 π, 4 δ", "spin": 3, "S²": 3.76, "highest_filled_level_eV": -3.76, "dipole_D": -0.02, "next_configuration_eV": 0.66, "starts_tried": 17}, {"distance_Å": 0.25, "screening": 0.224, "electrons": "19 σ, 18 π, 4 δ", "spin": 3, "S²": 3.77, "highest_filled_level_eV": -3.85, "dipole_D": 0.14, "next_configuration_eV": 0.61, "starts_tried": 16}, {"distance_Å": 0.3, "screening": 0.186, "electrons": "19 σ, 18 π, 4 δ", "spin": 3, "S²": 3.77, "highest_filled_level_eV": -3.8, "dipole_D": 0.14, "next_configuration_eV": 0.82, "starts_tried": 16}, {"distance_Å": 0.35, "screening": 0.156, "electrons": "19 σ, 18 π, 4 δ", "spin": 3, "S²": 3.77, "highest_filled_level_eV": -3.6, "dipole_D": -0.15, "starts_tried": 15}, {"distance_Å": 0.4, "screening": 0.131, "electrons": "19 σ, 18 π, 4 δ", "spin": 3, "S²": 3.76, "highest_filled_level_eV": -3.49, "dipole_D": -0.35, "starts_tried": 15}, {"distance_Å": 0.45, "screening": 0.109, "electrons": "19 σ, 18 π, 4 δ", "spin": 3, "S²": 3.76, "highest_filled_level_eV": -3.48, "dipole_D": -0.27, "starts_tried": 15}, {"distance_Å": 0.5, "screening": 0.0908, "electrons": "19 σ, 18 π, 4 δ", "spin": 3, "S²": 3.76, "highest_filled_level_eV": -3.41, "dipole_D": -0.03, "starts_tried": 15}, {"distance_Å": 0.6, "screening": 0.0645, "electrons": "19 σ, 18 π, 4 δ", "spin": 3, "S²": 3.76, "highest_filled_level_eV": -3.26, "dipole_D": 0.59, "next_configuration_eV": 0.94, "starts_tried": 15}, {"distance_Å": 0.7, "screening": 0.0479, "electrons": "19 σ, 18 π, 4 δ", "spin": 3, "S²": 3.76, "highest_filled_level_eV": -3.05, "dipole_D": 1.21, "spin_in_other_methods": {"ωB97M-V": 1, "CCSD(T)": 1}, "next_configuration_eV": 0.57, "starts_tried": 15}, {"distance_Å": 0.8, "screening": 0.0367, "electrons": "19 σ, 18 π, 4 δ", "spin": 3, "S²": 3.76, "highest_filled_level_eV": -2.86, "dipole_D": 1.92, "spin_in_other_methods": {"LDA": 1, "PBE0": 1, "ωB97M-V": 1, "MP2": 1, "CCSD(T)": 1}, "next_configuration_eV": 0.25, "starts_tried": 16}, {"distance_Å": 0.9, "screening": 0.0285, "electrons": "19 σ, 18 π, 4 δ", "spin": 3, "S²": 3.75, "highest_filled_level_eV": -2.76, "dipole_D": 2.73, "spin_in_other_methods": {"LDA": 1, "PBE0": 1, "ωB97M-V": 1, "MP2": 1, "CCSD(T)": 1}, "next_configuration_eV": 0.11, "starts_tried": 18}, {"distance_Å": 1.0, "screening": 0.022, "electrons": "19 σ, 18 π, 4 δ", "spin": 3, "S²": 3.75, "highest_filled_level_eV": -2.72, "dipole_D": 3.43, "spin_in_other_methods": {"LDA": 1, "PBE0": 1, "ωB97M-V": 1, "MP2": 1, "CCSD(T)": 1}, "next_configuration_eV": 0.08, "starts_tried": 18}, {"distance_Å": 1.1, "screening": 0.0169, "electrons": "19 σ, 18 π, 4 δ", "spin": 3, "S²": 3.75, "highest_filled_level_eV": -2.72, "dipole_D": 3.94, "spin_in_other_methods": {"LDA": 1, "PBE0": 1, "ωB97M-V": 1, "MP2": 1, "CCSD(T)": 1}, "next_configuration_eV": 0.1, "starts_tried": 18}, {"distance_Å": 1.2, "screening": 0.0129, "electrons": "19 σ, 18 π, 4 δ", "spin": 3, "S²": 3.75, "highest_filled_level_eV": -2.73, "dipole_D": 4.24, "spin_in_other_methods": {"LDA": 1, "PBE0": 1, "ωB97M-V": 1, "MP2": 1, "CCSD(T)": 1}, "next_configuration_eV": 0.12, "starts_tried": 18}, {"distance_Å": 1.3, "screening": 0.00991, "electrons": "19 σ, 18 π, 4 δ", "spin": 3, "S²": 3.75, "highest_filled_level_eV": -2.75, "dipole_D": 4.35, "spin_in_other_methods": {"LDA": 1, "PBE0": 1, "ωB97M-V": 1, "MP2": 1, "CCSD(T)": 1}, "next_configuration_eV": 0.14, "starts_tried": 18}, {"distance_Å": 1.4, "screening": 0.00769, "electrons": "19 σ, 18 π, 4 δ", "spin": 3, "S²": 3.75, "highest_filled_level_eV": -2.76, "dipole_D": 4.31, "spin_in_other_methods": {"LDA": 1, "PBE0": 1, "ωB97M-V": 1, "MP2": 1, "CCSD(T)": 1}, "next_configuration_eV": 0.15, "starts_tried": 18}, {"distance_Å": 1.5, "screening": 0.00608, "electrons": "19 σ, 18 π, 4 δ", "spin": 3, "S²": 3.75, "highest_filled_level_eV": -2.77, "dipole_D": 4.18, "spin_in_other_methods": {"LDA": 1, "PBE0": 1, "ωB97M-V": 1, "MP2": 1, "CCSD(T)": 1}, "next_configuration_eV": 0.14, "starts_tried": 17}, {"distance_Å": 1.6, "screening": 0.00492, "electrons": "19 σ, 18 π, 4 δ", "spin": 3, "S²": 3.75, "highest_filled_level_eV": -2.76, "dipole_D": 4.01, "spin_in_other_methods": {"LDA": 1, "PBE0": 1, "ωB97M-V": 1, "Hartree–Fock": 1, "MP2": 1, "CCSD(T)": 1}, "next_configuration_eV": 0.11, "starts_tried": 17}, {"distance_Å": 1.8, "screening": 0.00348, "electrons": "20 σ, 17 π, 4 δ", "spin": 1, "S²": 0.96, "highest_filled_level_eV": -3.52, "dipole_D": 1.4, "next_configuration_eV": 0.01, "starts_tried": 18}, {"distance_Å": 2.0, "screening": 0.00248, "electrons": "20 σ, 17 π, 4 δ", "spin": 1, "S²": 0.97, "highest_filled_level_eV": -3.26, "dipole_D": 0.9, "next_configuration_eV": 0.21, "starts_tried": 17}, {"distance_Å": 2.2, "screening": 0.00172, "electrons": "20 σ, 17 π, 4 δ", "spin": 1, "S²": 0.98, "highest_filled_level_eV": -2.95, "dipole_D": 0.7, "next_configuration_eV": 0.44, "starts_tried": 14}, {"distance_Å": 2.4, "screening": 0.00112, "electrons": "20 σ, 17 π, 4 δ", "spin": 1, "S²": 0.99, "highest_filled_level_eV": -2.68, "dipole_D": 0.68, "next_configuration_eV": 0.38, "starts_tried": 18}, {"distance_Å": 2.6, "screening": 0.000689, "electrons": "20 σ, 17 π, 4 δ", "spin": 1, "S²": 1.0, "highest_filled_level_eV": -2.47, "dipole_D": 0.71, "next_configuration_eV": 0.08, "starts_tried": 18}, {"distance_Å": 2.8, "screening": 0.000151, "electrons": "21 σ, 16 π, 4 δ", "spin": 1, "S²": 0.78, "highest_filled_level_eV": -2.72, "dipole_D": -0.01, "next_configuration_eV": 0.16, "starts_tried": 18}, {"distance_Å": 3.0, "screening": -0.000327, "electrons": "21 σ, 16 π, 4 δ", "spin": 1, "S²": 0.78, "highest_filled_level_eV": -2.76, "dipole_D": -0.06, "next_configuration_eV": 0.34, "starts_tried": 18}]}, "convergence_with_the_basis": [{"distance_Å": 0.2, "r²SCAN_eV": {"double_zeta": 2308.3, "triple_zeta": 2298.7, "quadruple_zeta": 2297.6}, "triple_over_quadruple_in_%": 0.0}, {"distance_Å": 0.5, "r²SCAN_eV": {"double_zeta": 298.8, "triple_zeta": 298.0, "quadruple_zeta": 297.9}, "triple_over_quadruple_in_%": 0.0}, {"distance_Å": 1.1, "r²SCAN_eV": {"double_zeta": 25.42, "triple_zeta": 25.23, "quadruple_zeta": 25.18}, "triple_over_quadruple_in_%": 0.2}, {"distance_Å": 1.8, "r²SCAN_eV": {"double_zeta": 3.258, "triple_zeta": 3.176, "quadruple_zeta": 3.151}, "triple_over_quadruple_in_%": 0.8}], "against_VASP": {"about": "How close VASP's PAW files can come. These are other runs than those above: r²SCAN without spin and with Fermi smearing of 0.3 eV, for the pair and its atoms, so that both codes treat spin and occupations alike. The values are free energies. VASP had its PBE-made files, a cubic box of 11 Å and the stated cutoff. Its error is against PySCF with all electrons, and includes those of its frozen cores, its overlapping spheres, its cutoff and its box, and that of PySCF's basis. The box's reached 3.5% in tests with Cs, at 3 eV. VASP's error is given as a percentage only where the all-electron repulsion is over 3 eV. A null is a run that didn't converge or finish, as VASP's may not where its spheres overlap far.", "values": [{"distance_Å": 0.6, "all_electrons_eV": 177.3, "VASP_eV": {"Li and Sr_sv at 400 eV": 88.87, "Li_sv and Sr_sv at 500 eV": 116.4, "Li_AE_GW and Sr_sv_GW at 900 eV": 196.5}, "error_in_%": {"Li and Sr_sv at 400 eV": -49.9, "Li_sv and Sr_sv at 500 eV": -34.3, "Li_AE_GW and Sr_sv_GW at 900 eV": 10.8}}, {"distance_Å": 0.7, "all_electrons_eV": 112.8, "VASP_eV": {"Li and Sr_sv at 400 eV": 62.44, "Li_sv and Sr_sv at 500 eV": 81.09, "Li_AE_GW and Sr_sv_GW at 900 eV": 132.7}, "error_in_%": {"Li and Sr_sv at 400 eV": -44.6, "Li_sv and Sr_sv at 500 eV": -28.1, "Li_AE_GW and Sr_sv_GW at 900 eV": 17.7}}, {"distance_Å": 0.8, "all_electrons_eV": 75.61, "VASP_eV": {"Li and Sr_sv at 400 eV": 46.11, "Li_sv and Sr_sv at 500 eV": 32.16, "Li_AE_GW and Sr_sv_GW at 900 eV": 88.08}, "error_in_%": {"Li and Sr_sv at 400 eV": -39.0, "Li_sv and Sr_sv at 500 eV": -57.5, "Li_AE_GW and Sr_sv_GW at 900 eV": 16.5}}, {"distance_Å": 0.9, "all_electrons_eV": 52.1, "VASP_eV": {"Li and Sr_sv at 400 eV": 36.08, "Li_sv and Sr_sv at 500 eV": -3.384, "Li_AE_GW and Sr_sv_GW at 900 eV": 58.18}, "error_in_%": {"Li and Sr_sv at 400 eV": -30.7, "Li_sv and Sr_sv at 500 eV": -106.5, "Li_AE_GW and Sr_sv_GW at 900 eV": 11.7}}, {"distance_Å": 1.0, "all_electrons_eV": 36.25, "VASP_eV": {"Li and Sr_sv at 400 eV": 28.63, "Li_sv and Sr_sv at 500 eV": -10.06, "Li_AE_GW and Sr_sv_GW at 900 eV": 38.47}, "error_in_%": {"Li and Sr_sv at 400 eV": -21.0, "Li_sv and Sr_sv at 500 eV": -127.8, "Li_AE_GW and Sr_sv_GW at 900 eV": 6.1}}, {"distance_Å": 1.1, "all_electrons_eV": 25.32, "VASP_eV": {"Li and Sr_sv at 400 eV": 22.14, "Li_sv and Sr_sv at 500 eV": 20.64, "Li_AE_GW and Sr_sv_GW at 900 eV": 25.72}, "error_in_%": {"Li and Sr_sv at 400 eV": -12.5, "Li_sv and Sr_sv at 500 eV": -18.5, "Li_AE_GW and Sr_sv_GW at 900 eV": 1.6}}, {"distance_Å": 1.2, "all_electrons_eV": 17.78, "VASP_eV": {"Li and Sr_sv at 400 eV": 16.73, "Li_sv and Sr_sv at 500 eV": 20.64, "Li_AE_GW and Sr_sv_GW at 900 eV": 17.63}, "error_in_%": {"Li and Sr_sv at 400 eV": -5.9, "Li_sv and Sr_sv at 500 eV": 16.1, "Li_AE_GW and Sr_sv_GW at 900 eV": -0.9}}, {"distance_Å": 1.3, "all_electrons_eV": 12.63, "VASP_eV": {"Li and Sr_sv at 400 eV": 12.5, "Li_sv and Sr_sv at 500 eV": 14.47, "Li_AE_GW and Sr_sv_GW at 900 eV": 12.49}, "error_in_%": {"Li and Sr_sv at 400 eV": -1.1, "Li_sv and Sr_sv at 500 eV": 14.5, "Li_AE_GW and Sr_sv_GW at 900 eV": -1.1}}, {"distance_Å": 1.4, "all_electrons_eV": 9.131, "VASP_eV": {"Li and Sr_sv at 400 eV": 9.328, "Li_sv and Sr_sv at 500 eV": 10.1, "Li_AE_GW and Sr_sv_GW at 900 eV": 9.12}, "error_in_%": {"Li and Sr_sv at 400 eV": 2.2, "Li_sv and Sr_sv at 500 eV": 10.6, "Li_AE_GW and Sr_sv_GW at 900 eV": -0.1}}, {"distance_Å": 1.5, "all_electrons_eV": 6.751, "VASP_eV": {"Li and Sr_sv at 400 eV": 7.012, "Li_sv and Sr_sv at 500 eV": 7.19, "Li_AE_GW and Sr_sv_GW at 900 eV": 6.799}, "error_in_%": {"Li and Sr_sv at 400 eV": 3.9, "Li_sv and Sr_sv at 500 eV": 6.5, "Li_AE_GW and Sr_sv_GW at 900 eV": 0.7}}, {"distance_Å": 1.6, "all_electrons_eV": 5.115, "VASP_eV": {"Li and Sr_sv at 400 eV": 5.336, "Li_sv and Sr_sv at 500 eV": 5.272, "Li_AE_GW and Sr_sv_GW at 900 eV": 5.164}, "error_in_%": {"Li and Sr_sv at 400 eV": 4.3, "Li_sv and Sr_sv at 500 eV": 3.1, "Li_AE_GW and Sr_sv_GW at 900 eV": 1.0}}, {"distance_Å": 1.8, "all_electrons_eV": 3.126, "VASP_eV": {"Li and Sr_sv at 400 eV": 3.227, "Li_sv and Sr_sv at 500 eV": 3.134, "Li_AE_GW and Sr_sv_GW at 900 eV": 3.152}, "error_in_%": {"Li and Sr_sv at 400 eV": 3.2, "Li_sv and Sr_sv at 500 eV": 0.3, "Li_AE_GW and Sr_sv_GW at 900 eV": 0.8}}]}, "notes_on_the_results": {"doubts": ["At 1.3, 1.4, 1.5, 1.6 Å a coupled-cluster amplitude is over 0.25, so one determinant describes the pair poorly, and MP2 and CCSD(T) are less sure there."]}, "run_times": ["a free atom's levels in PySCF, in r²SCAN and then Hartree–Fock, to choose its frozen core, 2 runs (1 atoms): 3 s each on 16 vCPUs (AMD EPYC).", "all-electron runs of a free atom in PySCF: a search of its configurations in r²SCAN, and then LDA, PBE0, ωB97M-V, Hartree–Fock, MP2 and CCSD(T), 2 runs (1 atoms): 7 to 61 s each on 16 vCPUs (AMD EPYC).", "all-electron runs of the pair at each distance in PySCF: a search of its configurations in r²SCAN, and then LDA, PBE0, ωB97M-V, Hartree–Fock, MP2 and CCSD(T) (2 atoms): 3,994 s on 16 vCPUs (AMD EPYC).", "a search of the pair's configurations, in all-electron Hartree–Fock in PySCF (2 atoms): 276 s on 16 vCPUs (AMD EPYC).", "all-electron r²SCAN single points without spin in PySCF, of the pair and its atoms (2 atoms): 34 s on 16 vCPUs (AMD EPYC)."]}